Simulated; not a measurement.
{"formula": "CaSnO3", "space_group": "R-3c", "property": "relaxed structure and formation energy", "method": {"name": "r²SCAN", "program": "dft", "known_error": "On oxides and halides in our tests, it missed measured formation enthalpies by 0.07 eV per atom and volumes by 1% on average. Its competing phases and elements may have used any of our builds. Put on one zero, their energies agreed within 0.13 meV per atom in nine of ten, but about one magnetic run in fifty ended in another state."}, "notes": ["A learned potential took the relaxation's first steps, and DFT finished it. No distortion of lower symmetry was looked for, except any that an order of spins or orbitals brings, so the crystal may be unstable against one.", "The values with spin–orbit coupling rest on a further run, with no atom moved. All the others leave it out.", "The hull is built from a list of measured and predicted phases of these elements, in the same method. Most of those were relaxed by a learned potential and then loosely by DFT, which in a few left the potential's cell as it was.", "The formation energy is relative to fcc Ca, grey Sn and O₂ molecules.", "The gap in r²SCAN is typically 20 to 30% too narrow, by our tests."], "values": {"formation_energy_eV_per_atom": -2.465, "energy_above_hull_meV_per_atom": 35, "cohesive_energy_eV_per_atom": 5.24, "band_gap_eV": 3.15, "gap_is_direct": false, "least_direct_gap_eV": 3.3, "density_g_per_cm3": 5.48, "volume_Å3_per_atom": 12.53, "magnetic_order": "none", "formation_energy_with_spin_orbit_eV_per_atom": -2.46, "band_gap_with_spin_orbit_eV": 3.15, "least_direct_gap_with_spin_orbit_eV": 3.31, "dimensions_of_bonding": 3, "is_polar": false, "nearest_neighbours_Å": {"Sn–O": 2.05, "Ca–O": 2.3}, "neighbours": {"Ca": "9 O (3 at 2.30 and 6 at 2.85 Å) [3 more O at 3.34 Å]", "Sn": "6 O at 2.05 Å [SnO₆ octahedron]", "O": "2 Sn at 2.05 Å (151° apart) and 3 Ca (1 at 2.30 and 2 at 2.85 Å)"}, "shortest_distances_of_other_pairs_Å": {"Ca–Sn": 3.41, "Ca–Ca": 3.97, "Sn–Sn": 3.97}, "lowest_mixture_of_other_formulas": [{"formula": "Ca2Sn3O8", "space_group": "C2/m", "share_of_atoms": 0.65, "formation_energy_eV_per_atom": -2.338, "structure_is_from": "the Materials Project"}, {"formula": "Ca2SnO4", "space_group": "Pbam", "share_of_atoms": 0.35, "formation_energy_eV_per_atom": -2.732, "structure_is_from": "the Materials Project"}], "energy_above_that_mixture_meV_per_atom": 11}, "measured": ["Measured on CaSnO3 (orthorhombic perovskite): band gap 4.4 eV.", "Measured on CaSnO3 (Pnma): band gap 4.4 eV (powder, diffuse reflectance).", "Measured on CaSnO3 (perovskite type, Pnma): density 5.572 g/cm³ (X-ray cell volume).", "Measured on CaSnO3 (Pm-3m): volume 10.97 Å³/atom (diffraction)."], "structure": {"cell": {"a": 5.639, "c": 13.65}, "sites": [["Ca", "6a", 0, 0, 0.25], ["Sn", "6b", 0, 0, 0], ["O", "18e", 0.4081, 0, 0.25]], "relaxed_in": "r²SCAN", "before_relaxation": {"source": "a calculated one from the Open Quantum Materials Database", "space_group": "R-3c", "cell": {"a": 5.661, "c": 13.699}, "sites": [["Ca", "6a", 0, 0, 0.25], ["Sn", "6b", 0, 0, 0], ["O", "18e", 0.4041, 0, 0.25]]}}, "notes_on_the_results": {"notes": ["Through its 9 O, Ca shares faces with 2 Sn, edges with 6 Ca and 6 Sn, and corners with 6 Ca. Through its 6 O, Sn shares faces with 2 Ca, edges with 6 Ca, and corners with 6 Sn (Sn–O–Sn 151°).", "The crystal lies 35 meV per atom above another structure of this formula, a measured one (COD 9015404) in space group Pnma. That structure has a formation energy of −2.500 eV per atom and 12.4 Å³ per atom, and is listed with 20 atoms in its primitive cell. On its own mesh of k-points, that structure's gap is 3.2 eV in r²SCAN.", "No moments survive from a start with parallel spins.", "The band gap is indirect, from the zone-boundary point k = (0, 0.5, 1) to Γ. The least direct gap lies at Γ. Here k is in the reciprocal axes of the conventional cell."]}, "run_times": {"relaxation_and_ground_state": ["The learned potential PET-MAD, first guess at the structure, which DFT may not use (10 atoms): 14 s on 4 vCPUs (AMD EPYC).", "r²SCAN single point, 3 runs (10 atoms): from 7 s (4×4×4 k-mesh) to 10 s (7×7×7 k-mesh) on 4 vCPUs (AMD EPYC), summing to 26 s.", "r²SCAN relaxation (10 atoms, 4×4×4 k-mesh, 5 steps): 6 s on 4 vCPUs (AMD EPYC).", "r²SCAN single point with band energies, 2 runs (10 atoms, 4×4×4 k-mesh): 6 s (bands at 9 k-points) and 9 s (bands at 61 k-points) on 4 vCPUs (AMD EPYC).", "r²SCAN+SOC single point with band energies (10 atoms, 4×4×4 k-mesh, bands at 8 k-points): 10 s on 4 vCPUs (AMD EPYC).", "Together these used 4.7 vCPU-minutes."]}}